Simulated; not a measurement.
{"formula": "Gd4IrCd", "space_group": "F-43m", "property": "Bader charges", "method": {"name": "r²SCAN, with Bader's analysis of the density", "program": "our DFT code", "known_error": "In our tests on over 100 crystals, our DFT code's and VASP's mean charges of an element differed by 0.01 e in the median, and by about 0.3 e at most, in perchlorates, where our DFT code's match a calculation with all the electrons."}, "notes": ["Sites are numbered by element in the order of the structure's list, and are given only where an element's atoms differ by 0.05 e or more.", "A range is over the atoms of one site, which the magnetic order or its distortion makes unlike.", "A Bader charge is not an oxidation state: in a salt it's usually smaller, and in an alloy it also counts how the atoms share the space.", "Our own script averages the atoms' charges, and gives any maximum of the density on a bond between two like atoms of a non-metal or metalloid to those atoms.", "Electrons between the atoms, as in an electride, count as an atom's unless the density has a maximum there.", "The values leave out spin–orbit coupling.", "The remaining notes are on the crystal's structure and ground state.", "r²SCAN can choose the wrong magnetic order in a metal."], "caution": "The crystal's structure or ground state is in some doubt; see the notes after the results.", "values": {"mean_charges_e": {"Gd": 0.94, "Ir": -2.5, "Cd": -1.27}, "charges_of_unlike_sites_e": {"Gd1": 1.22, "Gd2": {"from": 0.63, "to": 0.71}, "Gd3": 1.03, "Cd": {"from": -1.28, "to": -1.22}}, "mean_basin_volumes_Å3": {"Gd": 24.0, "Ir": 33.4, "Cd": 32.5}}, "structure": {"cell": {"a": 13.733}, "sites": [["Gd", "16e", 0.098, 0.098, 0.098], ["Gd", "24f", 0.3115, 0, 0], ["Gd", "24g", 0.5594, 0.25, 0.25], ["Ir", "16e", 0.8911, 0.8911, 0.8911], ["Cd", "16e", 0.3295, 0.3295, 0.3295]], "relaxed_in": "r²SCAN", "starting_structure": "a calculated one from the Open Quantum Materials Database"}, "ground_state": {"method": "r²SCAN", "program": "our DFT code", "energy_above_hull_meV_per_atom": 0, "magnetic_order": "ferrimagnetic", "kind_of_order_is_decided_in_this_method": false}, "notes_on_the_results": {"notes": ["The remaining notes are on the crystal's structure and ground state.", "The magnetic order is undecided, since the lowest states are too close to rank with confidence.", "In its magnetic order, a distortion strains the crystal by up to 0.7% and shifts atoms by up to 0.05 Å, which is averaged out in the structure that is given."]}, "run_times": {"this_property": ["Our DFT code, r²SCAN single point with Bader charges (24 atoms, 5×5×5 k-mesh, spin-polarised): 2.8 min on 16 vCPUs (AMD EPYC)."]}}